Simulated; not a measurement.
{"title": "Selective deposition: a molecule's loss from a full layer of BuSH [butanethiol] on bare C54-TiSi₂(001), by heat", "notation": "A star marks what is bound to the surface. Where an atom or a bond is called the face's, it may be the layer's.", "scope": "Only a few sorts of loss were searched, and “the by-product” is whatever leaves the layer. The molecule's going back as it came isn't among them. What a scission leaves on the metal wasn't followed further. No other isomer of what leaves was searched.", "series": [{"series": "Selective deposition: a molecule's loss from a layer of BuSH [butanethiol] on each surface, by heat", "what_changes": "the surface"}, {"series": "Selective deposition: a molecule's loss from a layer of each inhibitor on bare C54-TiSi₂(001), by heat", "what_changes": "the inhibitor"}], "method": {"slab": "The slab was cut from the bulk crystal, with 4 atomic layers. The lowest 2 are held at the bulk's places. It carries a layer of C₄H₉S and H from BuSH, held by S–Si bonds (BuSH → C₄H₉S* + H*), with 8 in the cell, or 5.1 per nm². Learned potentials proposed that packing, and it's full by our own criterion. For each sort of loss up to three molecules were tried, from the half that the potential finds better held (or the nearest pairs, for a disulfide), and the easiest is given. A weaker one may go sooner, and the last ones later. For this record DFT relaxed all but the 48 held atoms of the slab's 216 (Ti₃₂Si₆₄C₃₂H₈₀S₈), in a periodic cell of 12.55 by 12.62 Å at 98° (1.57 nm²) that is 30 Å high.", "dft": "Plane-wave PAW DFT, with a cutoff of 510 eV (around which the plane waves fade out), a 2×2 mesh of k-points shifted from Γ by 0.5 and 0.5 of a step, Gaussian smearing of 0.2 eV and a dipole correction. Each gas is one molecule in a box, at the same cutoff. Structures were converged on r²SCAN+rVV10's own forces, to 0.03 eV/Å unless a doubt says otherwise, by our optimiser, in which a learned potential only chooses the next point. Each energy is then a single point with a search for lower electronic states, magnetic ones included. The values in optB88-vdW, rev-vdW-DF2 and RPBE are such single points on r²SCAN+rVV10's structures, and not those methods' own minima or saddles. RPBE has no dispersion term, so can put a state that dispersion binds, as it does a large adsorbed molecule, far too high.", "search_for_reactions": "The sorts of reaction were chosen by rule, from the molecule's groups and the face's sites. Each was searched with the potential PET-MAD (PET-MAD-S 1.6, learned from r²SCAN without spin), with D3(BJ) added, from many conformers at a few sites of each kind, by climbing from half-made bonds and by driving them. DFT followed the likeliest paths of the likeliest sorts, going by their tops and by how firmly their products are held. A product is its own path's unless its outcome says otherwise, and a lower one may lie at another site. A saddle has a negative curvature in DFT, and was followed down on both sides. No barrier was searched for between the layer and a path's own start. A lower path, or another reaction altogether, may exist.", "warnings": "The optimiser's points go through the program's interface for dynamics, which can warn of a trajectory's energy whenever the search jumps to an unrelated structure. A real change of electronic state at a given structure shows against its single point, and is then listed as a doubt.", "states": "All of these are r²SCAN+rVV10's, unless a key names another method. An atom's number is its place in the cell, and a bonded neighbour is any atom within about 1.3 times the sum of the covalent radii, which at a saddle can be a mere contact. Energies count from the surface before the step, with any arriving gas far away. An imaginary wavenumber is from DFT's curvature along a direction that the optimiser's model gave, so its size is a lower limit. Atoms' moments are Hirshfeld's. Where a molecule has no bound empty level, its LUMO is a state of its box. The dipole is the whole cell's, and is positive where its positive end is on top. Positions are those of the molecule and the atoms that hold it, with the vacuum along +z."}, "known_errors": ["This method's transition states missed our check against measurements: r²SCAN+rVV10 put 18 of 19, mostly of small molecules on silicon and metals, lower against the gas than experiments do, and was off by 0.38 eV on average (76% of their mean size, or 3.7 decades in a rate at 250 °C), and rev-vdW-DF2 by 0.30 eV (59%). A second check judged r²SCAN+rVV10's mean errors by pass marks that we fixed beforehand. Its measurements are mostly of small molecules, and its desorptions mostly of weakly bound ones, near 200 K. The 55 free-energy barriers to desorption from metals were 22% off, mostly too high, which passes, but is no better than guessing one value for all (rev-vdW-DF2 was 30% off, mostly too low, and misses). Without Au and Ag r²SCAN+rVV10's error is 32%, which would miss. The 31 on bare oxides and graphite were 18% off, which passes (rev-vdW-DF2 was 29% off, and misses). The 20 prefactors of desorption were 1.5 decades off, mostly too high, which only just passes, but is no better than guessing one value for all. The 16 free-energy barriers to a first reaction on metals were 26% off, mostly too low, which misses (rev-vdW-DF2 was 26% off, mostly too low, and misses). The 14 free-energy barriers to a layer's decomposition on metals were 51% off, mostly too high, which misses, and is no better than guessing one value for all (rev-vdW-DF2 was 50% off, and misses). The worst was four times too high, in a perfect layer that left its fragments no free site, and 3 more layers gave no value. The 10 chances that a precursor reacts at a collision were 4.2 decades off, too high in 8, which misses, and is no better than guessing one value for all (rev-vdW-DF2 was 4.0 decades off, too high in 8, and misses). About half of those references are our estimates from the dose that saturates a face, whereas the calculation is for its best site. The 12 chances that H₂ or CH₄ reacts at a collision with a metal were 1.6 decades off, too high in 12, which passes (rev-vdW-DF2 was 1.0 decades off, too high in 10, and passes). The 43 full layers' densities were 27% off, which misses. On metals the outcome was right for 42 of 43 molecules that react on heating, and 18 of 27 that leave whole, which misses. Another 5 of its slowest cases hadn't ended. No rate was checked for a precursor of Mo, Ru or Hf, on a native oxide, or for any precursor on a layer.", "Outside the rates, energies are electronic ones, extrapolated to no smearing, with no zero-point, thermal or entropy terms and no spin–orbit coupling. They hold for this slab and coverage, and the slab's size wasn't varied for this case.", "The layer is one small, perfect patch, and its neighbours' rearranging adds noise to every energy. A molecule beside a gap, a step or an earlier loss may go much sooner. One that has made further bonds to the face or to its neighbours, which this layer leaves out, may go much later.", "These are calculated steps on ideal slabs, and no forecast of whether or where a film grows, even where the methods agree. A rule that we built on such steps called 22 of 50 published cases of selective deposition rightly (44%), where always saying “no selectivity” gets 25.", "The TiSi₂(001) slab isn't in its lowest form. The values here count from the slab as it was prepared, unless they say otherwise. We didn't test whether a state has taken a lower form."], "doubts": ["Some of these results are doubtful; see the notes after them."], "reactions": [{"sort": "loss of an alkene", "equation": "C₄H₉S* → C₄H₈ + SH*", "reacting_bonds": {"where_the_path's_search_began": "with a hydrogen going to an S atom bonded to one C, one Si and two Ti, for the second molecule that was tried", "bonds_to_form": ["H197–S191"], "bonds_to_break": ["S191–C190", "C189–H197"]}, "outcome": "Two saddles were found on the path.", "values": [{"quantity": "energy of the highest saddle, from the surface before it", "eV": {"r²SCAN+rVV10": 1.72, "optB88-vdW": 1.63, "rev-vdW-DF2": 1.62, "RPBE": 1.7}, "agreement": "The slab's 3 methods with dispersion agree on the sign, and span 0.10 eV, or 6% of r²SCAN+rVV10's value. RPBE, without dispersion, has the same sign as r²SCAN+rVV10."}, {"quantity": "reaction energy with all the products on the surface, from the surface before it", "eV": {"r²SCAN+rVV10": 1.07, "optB88-vdW": 0.98, "rev-vdW-DF2": 1.04, "RPBE": 0.95}, "agreement": "The slab's 3 methods with dispersion agree on the sign, and span 0.09 eV, or 8% of r²SCAN+rVV10's value. RPBE, without dispersion, has the same sign as r²SCAN+rVV10."}, {"quantity": "reaction energy with the by-product in the gas, from the surface before it", "eV": {"r²SCAN+rVV10": 1.57, "optB88-vdW": 1.64, "rev-vdW-DF2": 1.48, "RPBE": 0.16}, "agreement": "The slab's 3 methods with dispersion agree on the sign, and span 0.16 eV, or 10% of r²SCAN+rVV10's value. RPBE, without dispersion, has the same sign as r²SCAN+rVV10."}, {"quantity": "desorption energy of the by-product, which includes the surface's relaxation afterwards, with no barrier searched for", "eV": {"r²SCAN+rVV10": 0.5, "optB88-vdW": 0.66, "rev-vdW-DF2": 0.44, "RPBE": -0.79}, "agreement": "The slab's 3 methods with dispersion agree on the sign, and span 0.22 eV, or 44% of r²SCAN+rVV10's value. RPBE, without dispersion, has the opposite sign to r²SCAN+rVV10."}], "notes": ["Where two minima follow each other on the path, the saddle between them wasn't located. They can differ in conformation or in bonding."], "states": [{"state": "the path's start", "is": "a minimum", "energy_eV": 0.1, "lengths_Å": {"H197–S191": 2.78, "S191–C190": 1.85, "C189–H197": 1.09}}, {"state": "saddle 1", "is": "a saddle", "energy_eV": 0.96, "lengths_Å": {"H197–S191": 2.89, "S191–C190": 2.53, "C189–H197": 1.1}, "angles_deg": {"C190–S191–H197": 46, "C189–H197–S191": 95}, "imaginary_wavenumber_per_cm": 264, "bonded_neighbours_Å": {"C189": "H198 1.09, H197 1.10, C190 1.49, C188 1.54", "C190": "H200 1.08, H199 1.08, C189 1.49", "S191": "Si92 2.13, Ti76 2.60, Ti74 2.69", "H197": "C189 1.10"}, "bader_charges_e": {"C189": 0.07, "C190": -0.07, "S191": -1.14, "H197": -0.01}, "moments_muB": {"cell": 0.68, "C189": 0.03, "C190": 0.45, "S191": 0.01, "H197": 0.02}, "work_function_eV": 3.32, "dipole_e_Å": 0.51}, {"state": "intermediate 1", "is": "a minimum", "energy_eV": 0.81, "lengths_Å": {"H197–S191": 2.97, "S191–C190": 3.29, "C189–H197": 1.1}}, {"state": "intermediate 2", "is": "a minimum", "energy_eV": 0.83, "lengths_Å": {"H197–S191": 4.01, "S191–C190": 5.64, "C189–H197": 1.09}}, {"state": "saddle 2", "is": "a saddle", "energy_eV": 1.72, "lengths_Å": {"H197–S191": 1.7, "S191–C190": 3.84, "C189–H197": 1.33}, "angles_deg": {"C190–S191–H197": 9, "C189–H197–S191": 158}, "imaginary_wavenumber_per_cm": 1772, "bonded_neighbours_Å": {"C189": "H198 1.10, H197 1.33, C190 1.38, C188 1.52", "C190": "H200 1.08, H199 1.08, C189 1.38", "S191": "H197 1.70, Si92 2.17, Ti76 2.61, Ti74 2.66", "H197": "C189 1.33, S191 1.70"}, "bader_charges_e": {"C189": -0.09, "C190": -0.06, "S191": -1.1, "H197": 0.18}, "moments_muB": {"cell": 0.32, "C189": 0.0, "C190": 0.24, "S191": -0.02, "H197": 0.02}, "work_function_eV": 3.18, "dipole_e_Å": 0.62}, {"state": "the path's end", "is": "a minimum", "energy_eV": 1.07, "lengths_Å": {"H197–S191": 1.36, "S191–C190": 4.41, "C189–H197": 2.51}, "bonded_neighbours_Å": {"C189": "H198 1.09, C190 1.33, C188 1.49", "C190": "H200 1.08, H199 1.08, C189 1.33", "S191": "H197 1.36, Si92 2.25, Ti76 2.66, Ti74 2.70", "H197": "S191 1.36"}, "bader_charges_e": {"C189": -0.04, "C190": -0.05, "S191": -0.74, "H197": 0.02}, "work_function_eV": 3.26, "dipole_e_Å": 0.55}, {"state": "the surface after the step", "is": "a minimum", "lengths_Å": {"H197–S191": 1.36}, "bonded_neighbours_Å": {"S191": "H197 1.36, Si92 2.26, Ti76 2.65, Ti74 2.77", "H197": "S191 1.36"}, "bader_charges_e": {"S191": -0.71, "H197": 0.0}, "work_function_eV": 3.28, "dipole_e_Å": 0.54}, {"state": "the leaving gas", "is": "a molecule of C₄H₈", "bonded_neighbours_Å": {"C189": "H198 1.09, C190 1.33, C188 1.50", "C190": "H199 1.08, H200 1.08, C189 1.33"}, "bader_charges_e": {"C189": -0.03, "C190": -0.05}, "homo_lumo_gap_eV": {"r²SCAN+rVV10": 6.05}}], "positions_Å": {"saddle 2": "Ti74 2.32 11.68 12.50; Ti76 5.69 8.46 12.39; Si92 2.79 8.97 12.33; C187 5.79 9.36 17.82; C188 5.39 8.68 16.52; C189 3.89 8.64 16.27; C190 2.98 9.10 17.21; S191 4.09 10.08 13.67; H192 5.37 10.36 17.91; H193 5.45 8.78 18.69; H194 6.88 9.45 17.89; H195 5.77 7.66 16.51; H196 5.89 9.17 15.68; H197 3.74 9.42 15.20; H198 3.55 7.79 15.66; H199 3.27 9.72 18.04; H200 1.92 8.94 17.06", "the surface after the step": "Ti74 2.29 11.69 12.47; Ti76 5.70 8.45 12.40; Si92 2.75 8.98 12.26; S191 4.08 10.03 13.77; H197 3.39 9.37 14.74"}}, {"sort": "S–C scission", "equation": "C₄H₉S* → C₄H₉* + S*", "reacting_bonds": {"where_the_path's_search_began": "with the C brought to a TiH₂ bonded to one S, eight Si and two Ti, for the first molecule that was tried", "bonds_to_break": ["S146–C145"], "pairs_that_the_search_drew_together": ["C145–Ti77"]}, "outcome": "One saddle was found on the path. DFT relaxed another start to a lower form of the product than the path's end, and that gives the reaction energy. This path wasn't joined to it.", "values": [{"quantity": "energy of the highest saddle, from the surface before it", "eV": {"r²SCAN+rVV10": 0.97, "optB88-vdW": 0.97, "rev-vdW-DF2": 1.0, "RPBE": 0.78}, "agreement": "The slab's 3 methods with dispersion agree on the sign, and span 0.03 eV, or 3% of r²SCAN+rVV10's value. RPBE, without dispersion, has the same sign as r²SCAN+rVV10."}, {"quantity": "reaction energy with all the products on the surface, from the surface before it", "eV": {"r²SCAN+rVV10": 0.55, "optB88-vdW": 0.56, "rev-vdW-DF2": 0.56, "RPBE": 0.52}, "agreement": "The slab's 3 methods with dispersion agree on the sign, and span 0.01 eV, or 2% of r²SCAN+rVV10's value. RPBE, without dispersion, has the same sign as r²SCAN+rVV10."}], "states": [{"state": "the saddle", "is": "a saddle", "energy_eV": 0.97, "lengths_Å": {"S146–C145": 2.6, "C145–Ti77": 5.43}, "imaginary_wavenumber_per_cm": 181, "bonded_neighbours_Å": {"Ti77": "H186 1.88, H141 1.92, S101 2.53, 8 Si at 2.54 to 2.91", "C145": "H155 1.08, H154 1.08, C144 1.48", "S146": "Si90 2.29, Si88 2.39, Ti74 2.58"}, "bader_charges_e": {"Ti77": 1.36, "C145": -0.07, "S146": -1.1}, "moments_muB": {"cell": 0.8, "Ti77": 0.0, "C145": 0.51, "S146": 0.01}, "work_function_eV": 3.23, "dipole_e_Å": 0.59, "other_bonds_since_the_reactants": "Si88–S146 formed"}, {"state": "the products together on the surface", "bonded_neighbours_Å": {"Ti77": "H186 1.90, H141 1.93, S101 2.53, 8 Si at 2.55 to 2.88", "C145": "H154 1.09, H155 1.10, C144 1.52, Ti74 2.32", "S146": "Si88 2.25, Si90 2.30, Ti74 2.66, Ti80 2.69"}, "bader_charges_e": {"Ti77": 1.36, "C145": -0.33, "S146": -1.25}, "work_function_eV": 3.35, "dipole_e_Å": 0.49}]}], "rates": {"about": "Rates are by transition-state theory, from each named method's energies on r²SCAN+rVV10's structures, with a value for each temperature. The spread is the range of the methods' logarithms. rev-vdW-DF2 and optB88-vdW are close kin, so their agreement shows little. Gases are ideal, with their translation, rigid rotation, symmetry number and spin. Calculated vibrations are r²SCAN+rVV10's harmonic ones, of the whole molecule and of the surface's light atoms that it engages. A small imaginary one counts as real, and any under 50 cm⁻¹ is raised to that. Estimated vibrations come from a rule of ours, which turns a gas's rigid motions into soft vibrations and is fitted to calculated ones, so their prefactors are only typical ones. On 919 calculated states, most of them outside that fit, it misses the free energy's thermal part by 12% on average (about 13-fold in a rate at 280 °C), and by far more with bulky ligands, so it's shifted to match a like calculated state where there is one. Every site is taken to cover 0.2 nm², to match the calculated one, to ignore its neighbours and to trap each molecule that strikes it while it's empty. Desorption follows from that by detailed balance. “At once” marks a constant over kT/h, about 10¹³ s⁻¹, where this theory fails and no spread is given. A reaction's rate is how fast an unreacted site is converted for good, if that were its only reaction. A product can fall back until its by-product leaves, or until a further step uses it up, which is assumed to take a second. Only the time that a site spends unreacted is counted, so a rate can exceed that step's. A layer's group that leaves as a molecule counts as lost only once it's in the gas. Tunnelling, other conformers and a weakly bound molecule's free gliding are left out, so the spread isn't the whole error. These are single steps on an ideal face, and not rates of growth.", "celsius": [150, 250, 350, 450], "reactions": [{"equation": "C₄H₉S* → C₄H₈ + SH*", "vibrations": "estimated", "over_its_transition_state": {"log10_prefactor_per_second_at_250_C": 13.7, "arrhenius_activation_energy_eV_at_250_C": {"r²SCAN+rVV10": 1.62, "rev-vdW-DF2": 1.53, "optB88-vdW": 1.53}, "log10_rate_constant_per_second": {"r²SCAN+rVV10": [-5.6, -1.9, 0.6, 2.4], "rev-vdW-DF2": [-4.5, -1.1, 1.3, 3.0], "optB88-vdW": [-4.5, -1.1, 1.3, 3.0], "spread": [1.1, 0.8, 0.7, 0.6]}}, "log10_reverse_rate_constant_per_second": {"r²SCAN+rVV10": [5.9, 7.3, 8.3, 9.0], "rev-vdW-DF2": [6.6, 7.9, 8.8, 9.5], "optB88-vdW": [5.9, 7.3, 8.3, 9.0], "spread": [0.7, 0.6, 0.5, 0.5]}, "desorption_of_its_by_product": {"log10_prefactor_per_second_at_250_C": 17.0, "arrhenius_activation_energy_eV_at_250_C": {"r²SCAN+rVV10": 0.47, "optB88-vdW": 0.63}, "log10_rate_constant_per_second": {"r²SCAN+rVV10": [11.3, 12.4, "at once", "at once"], "rev-vdW-DF2": [12.1, "at once", "at once", "at once"], "optB88-vdW": [9.5, 10.9, 11.9, 12.6], "spread": [2.6, null, null, null]}}, "log10_rate_per_site_per_second_if_it_were_the_only_reaction": {"r²SCAN+rVV10": [-5.6, -1.9, 0.6, 2.4], "rev-vdW-DF2": [-4.5, -1.1, 1.3, 3.0], "optB88-vdW": [-4.5, -1.1, 1.3, 3.0], "spread": [1.1, 0.8, 0.7, 0.6]}}, {"equation": "C₄H₉S* → C₄H₉* + S*", "note": "By r²SCAN+rVV10 at 150 °C its product mostly falls back, so its rate rests on the assumed further step, and would be higher if that is quicker, as when its parts move apart on the metal or one of them desorbs.", "vibrations": "calculated and estimated", "over_its_transition_state": {"log10_prefactor_per_second_at_250_C": 13.7, "arrhenius_activation_energy_eV_at_250_C": {"r²SCAN+rVV10": 0.92, "rev-vdW-DF2": 0.96, "optB88-vdW": 0.93}, "log10_rate_constant_per_second": {"r²SCAN+rVV10": [2.7, 4.8, 6.2, 7.2], "rev-vdW-DF2": [2.2, 4.4, 5.9, 7.0], "optB88-vdW": [2.6, 4.7, 6.2, 7.2], "spread": [0.5, 0.4, 0.3, 0.2]}}, "log10_reverse_rate_constant_per_second": {"r²SCAN+rVV10": [8.0, 9.0, 9.7, 10.3], "rev-vdW-DF2": [7.6, 8.7, 9.5, 10.1], "optB88-vdW": [8.0, 9.0, 9.8, 10.3], "spread": [0.4, 0.3, 0.3, 0.2]}, "log10_rate_of_first_reaching_its_product_per_site_per_second": {"r²SCAN+rVV10": [2.7, 4.8, 6.2, 7.2], "rev-vdW-DF2": [2.2, 4.4, 5.9, 7.0], "optB88-vdW": [2.6, 4.7, 6.2, 7.2], "spread": [0.5, 0.4, 0.3, 0.2]}, "log10_rate_per_site_per_second_if_it_were_the_only_reaction": {"r²SCAN+rVV10": [-5.3, -4.2, -3.5, -3.0], "rev-vdW-DF2": [-5.4, -4.3, -3.6, -3.1], "optB88-vdW": [-5.4, -4.3, -3.6, -3.1], "spread": [0.1, 0.1, 0.1, 0.1]}}]}, "notes_on_the_results": {"doubts": ["This four-layer slab takes a slight (2×1) distortion, which is calculated and not a measured one.", "The layer is crowded, in that its weakest molecule gains 0.7 eV less than a lone one in r²SCAN+rVV10. Any one molecule's loss can relieve that, so a fast loss may only thin the layer.", "In C₄H₉S* → C₄H₉* + S* nothing was followed to the gas. Its products were reached by no joined path, and may still lie far above their lowest places. So the molecule may decompose nearly as fast as it crosses that top."]}, "run_times": ["r²SCAN+rVV10 relaxation, with the learned potential PET-MAD choosing the steps, 3 runs (204 to 216 atoms): 100 to 586 s each on 16 vCPUs (AMD EPYC, Intel Xeon).", "r²SCAN+rVV10 single point, with a search for lower electronic states, 18 runs (204 to 216 atoms): 472 to 3,480 s each on 16 vCPUs (AMD EPYC, Intel Xeon).", "search for the step's paths with the learned potential PET-MAD and D3(BJ), 2 runs (216 atoms): 6,346 to 11,485 s each on 32 vCPUs (AMD EPYC).", "r²SCAN+rVV10 search for saddles and their ends in the DFT code, with the learned potential PET-MAD choosing the steps, 4 runs (216 atoms): 4,944 to 51,396 s each on 16 vCPUs (AMD EPYC, Intel Xeon).", "rev-vdW-DF2 single point, with a search for lower electronic states, 2 runs (216 atoms): 1,315 to 1,878 s each on 16 vCPUs (Intel Xeon).", "optB88-vdW single point, with a search for lower electronic states, 2 runs (216 atoms): 383 to 1,298 s each on 16 vCPUs (AMD EPYC, Intel Xeon).", "RPBE single point, with a search for lower electronic states, 2 runs (216 atoms): 358 to 1,036 s each on 16 vCPUs (AMD EPYC, Intel Xeon).", "rev-vdW-DF2 single points on 2 structures in the DFT code, with a search for lower electronic states (216 atoms): 2,573 s on 16 vCPUs (Intel Xeon).", "optB88-vdW single points on 2 structures in the DFT code, with a search for lower electronic states (216 atoms): 914 s on 16 vCPUs (AMD EPYC).", "RPBE single points on 2 structures in the DFT code, with a search for lower electronic states (216 atoms): 2,503 s on 16 vCPUs (Intel Xeon).", "r²SCAN+rVV10 relaxation of a molecule in the DFT code, with the learned potential PET-MAD choosing the steps (12 atoms): 42 s on 8 vCPUs (Intel Xeon).", "r²SCAN+rVV10 single point of a molecule in the DFT code, with a search for lower electronic states (12 atoms): 67 s on 8 vCPUs (Intel Xeon).", "rev-vdW-DF2 single point of a molecule in the DFT code, with a search for lower electronic states (12 atoms): 19 s on 8 vCPUs (Intel Xeon).", "optB88-vdW single point of a molecule in the DFT code, with a search for lower electronic states (12 atoms): 21 s on 8 vCPUs (Intel Xeon).", "RPBE single point of a molecule in the DFT code, with a search for lower electronic states (12 atoms): 11 s on 8 vCPUs (Intel Xeon).", "rev-vdW-DF2 single points on 4 structures in the DFT code, with a search for lower electronic states (216 atoms): 5,043 s on 16 vCPUs (Intel Xeon).", "optB88-vdW single points on 4 structures in the DFT code, with a search for lower electronic states (216 atoms): 1,513 s on 16 vCPUs (AMD EPYC).", "RPBE single points on 4 structures in the DFT code, with a search for lower electronic states (216 atoms): 5,475 s on 16 vCPUs (Intel Xeon).", "r²SCAN+rVV10 force constants by finite differences in the DFT code, 2 runs (216 atoms): 2,641 to 2,868 s each on 16 vCPUs (Intel Xeon)."]}